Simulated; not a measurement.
{"series": "The resistance of grain boundaries in CoAl (CsCl type): symmetric tilt about [001]", "what_changes": "the tilt angle, which is 0° on (100). A member keeps its usual name, which may be another description of the same boundary.", "about": "These values are gathered from the members' own records, and the series may have further members that aren't given here. A pair of members is compared in the methods that have both. The methods disagree on it if two put it in opposite orders, each by more than any stated margin, and it's otherwise too close to tell if one is within that margin. Signs are counted likewise. A percentage is null where the mean size is within the margin. Agreement between methods doesn't show that they're right.", "quantities": [{"quantity": "the specific resistance at 300 K, in fΩ m²", "methods_and_checks": [{"for": ["Σ37 (610)[001] symmetric tilt boundary, at 18.9°", "Σ5 (210)[001] symmetric tilt boundary, at 53.1°", "Σ17 (530)[001] symmetric tilt boundary, at 61.9°", "Σ25 (430)[001] symmetric tilt boundary, at 73.7°", "Σ41 (540)[001] symmetric tilt boundary, at 77.3°"], "about": "The resistance leaves out the perfect crystals' ballistic one. We found no usable measurement of the resistance of a boundary or fault in such a compound. On elemental metals' clean boundaries this method missed its lab check, as in earlier studies, since real polycrystals resisted up to several times as much."}, {"for": ["Σ13 (510)[001] symmetric tilt boundary, at 22.6°", "Σ17 (410)[001] symmetric tilt boundary, at 28.1°", "Σ5 (310)[001] symmetric tilt boundary, at 36.9°", "Σ29 (520)[001] symmetric tilt boundary, at 43.6°", "Σ13 (320)[001] symmetric tilt boundary, at 67.4°"], "about": "The resistance leaves out the perfect crystals' ballistic one. We found no usable measurement of the resistance of a boundary or fault in such a compound. On elemental metals' clean boundaries this method missed its lab check, as in earlier studies, since real polycrystals resisted up to several times as much."}], "members": [{"member": "Σ37 (610)[001] symmetric tilt boundary, at 18.9°"}, {"member": "Σ13 (510)[001] symmetric tilt boundary, at 22.6°"}, {"member": "Σ17 (410)[001] symmetric tilt boundary, at 28.1°"}, {"member": "Σ5 (310)[001] symmetric tilt boundary, at 36.9°"}, {"member": "Σ29 (520)[001] symmetric tilt boundary, at 43.6°"}, {"member": "Σ5 (210)[001] symmetric tilt boundary, at 53.1°"}, {"member": "Σ17 (530)[001] symmetric tilt boundary, at 61.9°"}, {"member": "Σ13 (320)[001] symmetric tilt boundary, at 67.4°"}, {"member": "Σ25 (430)[001] symmetric tilt boundary, at 73.7°"}, {"member": "Σ41 (540)[001] symmetric tilt boundary, at 77.3°"}]}]}